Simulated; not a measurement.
{"series": "on α-cristobalite SiO₂(101) with 4.9 single silanols per nm²: first AlMe₂(OiPr) monomer binds at O–H and loses Me as CH₄; and in this step the radical NH₂ takes a hydrogen from the grafted group's L", "what_changes": "which ligand L reacts", "about": "These values are gathered from the members' own records, and the series may have further members that aren't given here. A pair of members is compared in the methods that have both. The methods disagree on it if two put it in opposite orders, each by more than any stated margin, and it's otherwise too close to tell if one is within that margin. Signs are counted likewise. A percentage is null where the mean size is within the margin. Agreement between methods doesn't show that they're right.", "quantities": [{"quantity": "the saddle's energy from the gas, in eV", "methods_and_checks": ["Plane-wave PAW DFT on slabs in VASP 6.6.1, with no zero-point terms. A learned potential proposed the structures, r²SCAN+rVV10 converged them, and any other method is a single point on those. This sort of step hasn't been checked against measurements. Where 17 of our saddles' energies from the gas were set against experiments, mostly for small molecules on silicon and metals, r²SCAN+rVV10 was off by 0.38 eV on average (70% of their mean size), and too low in 16. On the same structures the error was 0.30 eV (55%) in rev-vdW-DF2, 0.28 eV (51%) in RPBE. These checks, and any counts of repeated searches, are from calculations in our DFT code, another code. On our DFT code's structures for 81 cases, VASP's barriers and energies differed from that code's by a mean 0.016 eV in r²SCAN+rVV10 (1.4% of their mean size), by 0.009 eV or less in HSE06-D3(BJ) and RPBE (under 1%), and by 0.031 eV in rev-vdW-DF2 (3%). In the 38 quickest of 64 cases that were repeated whole, r²SCAN+rVV10's values differed by a median 0.013 eV (1%). But three of those searches ended with another path or site, and had values up to fourfold, or 1.5 eV, apart. RPBE has no dispersion term, so can put a state that dispersion binds, as it does a large adsorbed molecule, far too high. The methods' agreement is therefore also counted without it."], "members": [{"member": "Me", "note": "Its own record lists a doubt. Its radical was aimed by rule, with no wider search. It takes a hydrogen bond from an OH neither at the path's start nor at its top saddle. Its adsorption energy and barrier count from a deeper well that another case found, whereas most aimed steps' count from their own path's start.", "r²SCAN+rVV10": 0.12, "HSE06-D3(BJ)": 0.19, "rev-vdW-DF2": -0.01, "RPBE": 0.2}, {"member": "OiPr", "note": "Its own record lists a doubt. Its radical was aimed by rule, with no wider search. It takes a hydrogen bond from an OH at the path's start and at its top saddle. Its saddle is very loose, or another motion's.", "r²SCAN+rVV10": -0.64, "HSE06-D3(BJ)": -0.58, "rev-vdW-DF2": -0.68, "RPBE": -0.36}], "agreement": {"margin": 0.03, "all methods but RPBE": {"on_each_member's_sign": {"agree": 1, "disagree": 0, "too_close_to_tell": 1}, "on_each_pair's_order": {"agree": 1, "disagree": 0}}, "all methods": {"on_each_member's_sign": {"agree": 1, "disagree": 0, "too_close_to_tell": 1}, "on_each_pair's_order": {"agree": 1, "disagree": 0}}, "HSE06-D3(BJ) against r²SCAN+rVV10": {"on_each_member's_sign": {"agree": 2, "disagree": 0}, "on_each_pair's_order": {"agree": 1, "disagree": 0}, "mean_difference": 0.065, "mean_absolute_difference_as_percent_of_the_mean_size": 17.1, "mean_absolute_difference_in_changes_between_members_as_percent_of_their_mean_size": 1.3}, "rev-vdW-DF2 against r²SCAN+rVV10": {"on_each_member's_sign": {"agree": 1, "disagree": 0, "too_close_to_tell": 1}, "on_each_pair's_order": {"agree": 1, "disagree": 0}, "mean_difference": -0.085, "mean_absolute_difference_as_percent_of_the_mean_size": 22.4, "mean_absolute_difference_in_changes_between_members_as_percent_of_their_mean_size": 11.8}, "RPBE against r²SCAN+rVV10": {"on_each_member's_sign": {"agree": 2, "disagree": 0}, "on_each_pair's_order": {"agree": 1, "disagree": 0}, "mean_difference": 0.18, "mean_absolute_difference_as_percent_of_the_mean_size": 47.4, "mean_absolute_difference_in_changes_between_members_as_percent_of_their_mean_size": 26.3}}}, {"quantity": "the adsorption energy, in eV", "methods_and_checks": ["Plane-wave PAW DFT on slabs in VASP 6.6.1, with no zero-point terms. A learned potential proposed the structures, r²SCAN+rVV10 converged them, and any other method is a single point on those. This sort of step hasn't been checked against measurements. Where 17 of our saddles' energies from the gas were set against experiments, mostly for small molecules on silicon and metals, r²SCAN+rVV10 was off by 0.38 eV on average (70% of their mean size), and too low in 16. On the same structures the error was 0.30 eV (55%) in rev-vdW-DF2, 0.28 eV (51%) in RPBE. These checks, and any counts of repeated searches, are from calculations in our DFT code, another code. On our DFT code's structures for 81 cases, VASP's barriers and energies differed from that code's by a mean 0.016 eV in r²SCAN+rVV10 (1.4% of their mean size), by 0.009 eV or less in HSE06-D3(BJ) and RPBE (under 1%), and by 0.031 eV in rev-vdW-DF2 (3%). In the 38 quickest of 64 cases that were repeated whole, r²SCAN+rVV10's values differed by a median 0.013 eV (1%). But three of those searches ended with another path or site, and had values up to fourfold, or 1.5 eV, apart. RPBE has no dispersion term, so can put a state that dispersion binds, as it does a large adsorbed molecule, far too high. The methods' agreement is therefore also counted without it."], "members": [{"member": "Me", "note": "Its own record lists a doubt. Its radical was aimed by rule, with no wider search. It takes a hydrogen bond from an OH neither at the path's start nor at its top saddle. Its adsorption energy and barrier count from a deeper well that another case found, whereas most aimed steps' count from their own path's start.", "r²SCAN+rVV10": -0.82, "HSE06-D3(BJ)": -0.75, "rev-vdW-DF2": -0.77, "RPBE": -0.39}, {"member": "OiPr", "note": "Its own record lists a doubt. Its radical was aimed by rule, with no wider search. It takes a hydrogen bond from an OH at the path's start and at its top saddle.", "r²SCAN+rVV10": -0.82, "HSE06-D3(BJ)": -0.75, "rev-vdW-DF2": -0.77, "RPBE": -0.37}], "agreement": {"margin": 0.03, "all methods but RPBE": {"on_each_member's_sign": {"agree": 2, "disagree": 0}, "on_each_pair's_order": {"agree": 0, "disagree": 0, "too_close_to_tell": 1}}, "all methods": {"on_each_member's_sign": {"agree": 2, "disagree": 0}, "on_each_pair's_order": {"agree": 0, "disagree": 0, "too_close_to_tell": 1}}, "HSE06-D3(BJ) against r²SCAN+rVV10": {"on_each_member's_sign": {"agree": 2, "disagree": 0}, "on_each_pair's_order": {"agree": 0, "disagree": 0, "too_close_to_tell": 1}, "mean_difference": 0.07, "mean_absolute_difference_as_percent_of_the_mean_size": 8.5, "mean_absolute_difference_in_changes_between_members_as_percent_of_their_mean_size": null}, "rev-vdW-DF2 against r²SCAN+rVV10": {"on_each_member's_sign": {"agree": 2, "disagree": 0}, "on_each_pair's_order": {"agree": 0, "disagree": 0, "too_close_to_tell": 1}, "mean_difference": 0.05, "mean_absolute_difference_as_percent_of_the_mean_size": 6.1, "mean_absolute_difference_in_changes_between_members_as_percent_of_their_mean_size": null}, "RPBE against r²SCAN+rVV10": {"on_each_member's_sign": {"agree": 2, "disagree": 0}, "on_each_pair's_order": {"agree": 0, "disagree": 0, "too_close_to_tell": 1}, "mean_difference": 0.44, "mean_absolute_difference_as_percent_of_the_mean_size": 53.7, "mean_absolute_difference_in_changes_between_members_as_percent_of_their_mean_size": null}}}, {"quantity": "the reaction energy, in eV", "methods_and_checks": ["Plane-wave PAW DFT on slabs in VASP 6.6.1, with no zero-point terms. A learned potential proposed the structures, r²SCAN+rVV10 converged them, and any other method is a single point on those. This sort of step hasn't been checked against measurements. Where 17 of our saddles' energies from the gas were set against experiments, mostly for small molecules on silicon and metals, r²SCAN+rVV10 was off by 0.38 eV on average (70% of their mean size), and too low in 16. On the same structures the error was 0.30 eV (55%) in rev-vdW-DF2, 0.28 eV (51%) in RPBE. These checks, and any counts of repeated searches, are from calculations in our DFT code, another code. On our DFT code's structures for 81 cases, VASP's barriers and energies differed from that code's by a mean 0.016 eV in r²SCAN+rVV10 (1.4% of their mean size), by 0.009 eV or less in HSE06-D3(BJ) and RPBE (under 1%), and by 0.031 eV in rev-vdW-DF2 (3%). In the 38 quickest of 64 cases that were repeated whole, r²SCAN+rVV10's values differed by a median 0.013 eV (1%). But three of those searches ended with another path or site, and had values up to fourfold, or 1.5 eV, apart. RPBE has no dispersion term, so can put a state that dispersion binds, as it does a large adsorbed molecule, far too high. The methods' agreement is therefore also counted without it."], "members": [{"member": "Me", "note": "Its own record lists a doubt. Its radical was aimed by rule, with no wider search. It takes a hydrogen bond from an OH neither at the path's start nor at its top saddle. Its adsorption energy and barrier count from a deeper well that another case found, whereas most aimed steps' count from their own path's start.", "r²SCAN+rVV10": -0.35, "HSE06-D3(BJ)": -0.34, "rev-vdW-DF2": -0.37, "RPBE": -0.35}, {"member": "OiPr", "note": "Its own record lists a doubt. Its radical was aimed by rule, with no wider search. It takes a hydrogen bond from an OH at the path's start and at its top saddle.", "r²SCAN+rVV10": -0.69, "HSE06-D3(BJ)": -0.71, "rev-vdW-DF2": -0.74, "RPBE": -0.76}], "agreement": {"margin": 0.03, "all methods but RPBE": {"on_each_member's_sign": {"agree": 2, "disagree": 0}, "on_each_pair's_order": {"agree": 1, "disagree": 0}}, "all methods": {"on_each_member's_sign": {"agree": 2, "disagree": 0}, "on_each_pair's_order": {"agree": 1, "disagree": 0}}, "HSE06-D3(BJ) against r²SCAN+rVV10": {"on_each_member's_sign": {"agree": 2, "disagree": 0}, "on_each_pair's_order": {"agree": 1, "disagree": 0}, "mean_difference": -0.005, "mean_absolute_difference_as_percent_of_the_mean_size": 2.9, "mean_absolute_difference_in_changes_between_members_as_percent_of_their_mean_size": 8.8}, "rev-vdW-DF2 against r²SCAN+rVV10": {"on_each_member's_sign": {"agree": 2, "disagree": 0}, "on_each_pair's_order": {"agree": 1, "disagree": 0}, "mean_difference": -0.035, "mean_absolute_difference_as_percent_of_the_mean_size": 6.7, "mean_absolute_difference_in_changes_between_members_as_percent_of_their_mean_size": 8.8}, "RPBE against r²SCAN+rVV10": {"on_each_member's_sign": {"agree": 2, "disagree": 0}, "on_each_pair's_order": {"agree": 1, "disagree": 0}, "mean_difference": -0.035, "mean_absolute_difference_as_percent_of_the_mean_size": 6.7, "mean_absolute_difference_in_changes_between_members_as_percent_of_their_mean_size": 20.6}}}]}